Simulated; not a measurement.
{"formula": "CsTaH2Cl8", "space_group": "P-1", "property": "effective masses", "method": {"name": "r²SCAN+rVV10 without spin–orbit coupling or phonons, as the bare bands' conductivity masses, averaged over each edge's carriers at 300 K", "program": "The DFT code and BoltzTraP2 26.3.1"}, "notes": ["A carrier's mass is the harmonic mean over directions.", "The distance to the next band is the least at one k-point, among the states within 0.1 eV of the edge.", "Spin–orbit coupling on its heavy atoms can change the masses markedly.", "Coordinates of k are in the reciprocal axes of the conventional cell.", "The remaining notes are on the crystal's structure and ground state.", "The gap of a halide in r²SCAN+rVV10 is typically 25 to 35% too narrow, by our tests."], "caution": "Some of these results are doubtful; see the notes after them.", "structure": {"cell": {"a": 6.305, "b": 6.251, "c": 8.848, "alpha": 90.89, "beta": 61.19, "gamma": 81.37}, "sites": [["Cs", "1a", 0, 0, 0], ["Ta", "1b", 0, 0, 0.5], ["H", "2i", 0.5431, 0.6053, 0.275], ["Cl", "2i", 0.008, 0.301, 0.6577], ["Cl", "2i", 0.307, 0.1053, 0.2422], ["Cl", "2i", 0.3069, 0.787, 0.5444], ["Cl", "2i", 0.3298, 0.4498, 0.8911]], "relaxed_in": "r²SCAN+rVV10", "starting_structure": "a calculated one from the Alexandria database"}, "values": {"electron_mass_mₑ": 4.4, "electron_masses_by_direction_mₑ": {"at 8° from a": 2.2, "at 9° from the normal to the ab plane": 6.0, "at 2° from the normal to the ac plane": 16}, "electron_density_of_states_mass_mₑ": 4.8, "effective_density_of_conduction_states_at_300_K_per_cm3": 2.6e+20, "conduction_bottom_at": "zone-boundary point k = (0.5, 0.5, 0)", "distance_to_the_next_conduction_band_eV": 0.09, "hole_mass_mₑ": 5.6, "hole_masses_by_direction_mₑ": {"at 6° from b": 3.1, "at 11° from the normal to the bc plane": 7.8, "at 11° from c": 12}, "hole_density_of_states_mass_mₑ": 6.9, "effective_density_of_valence_states_at_300_K_per_cm3": 4.6e+20, "valence_top_at": "near k = (0.16, −0.4, 0.52)", "distance_to_the_next_valence_band_eV": 0.06}, "ground_state": {"method": "r²SCAN+rVV10", "program": "dft", "energy_above_hull_meV_per_atom": 10, "magnetic_order": "none"}, "notes_on_the_results": {"notes": ["The remaining notes are on the crystal's structure and ground state.", "The crystal's relaxation moved far from the starting structure.", "The crystal's strongest bonds, judged by their lengths, formed layers before its relaxation, and now form a three-dimensional network."], "on_the_method": {"known_error": "We have no test on bands as narrow as its electrons' and holes', whose masses depend strongly on the functional, and whose real carriers often hop as small polarons."}}, "run_times": {"this_property": ["r²SCAN+rVV10 single point with band energies, 5 runs (12 atoms, 45 k-points): from 6 s (bands at 14 k-points) to 17 s (bands at 320 k-points) on 16 vCPUs, summing to 55 s.", "r²SCAN+rVV10 single point with band energies (12 atoms, 45 k-points, bands at 1 k-point): 7 s on 4 vCPUs (AMD EPYC).", "BoltzTraP2, band interpolation and Boltzmann transport (12 atoms, 9 bands, 355 irreducible k-points): 9 s on 4 vCPUs (AMD EPYC).", "Together these used 16 vCPU-minutes."]}}